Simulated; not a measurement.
{"film": "amorphous In–Zn oxide (In:Zn = 1:1)", "defect": "one added H", "series": "Added H atoms in amorphous In–Zn oxide (In:Zn = 1:1), from site to site", "method": "Plane-wave PAW DFT in our DFT code, at the one k-point (¼, ¼, ¼) and at the film's own fixed lattice. r²SCAN found the structures, with the middle of a smooth cutoff at 330 eV in the searches and then at 540 eV. HSE06, DD-PBE0 and HISS are single points at those structures, at 510 eV. DD-PBE0 has 1/ε∞ = 0.248 of exact exchange, by the film's calculated ε∞, and HISS is a double range-separated hybrid. An even number of electrons was relaxed without spin, and then tested for a lower magnetic state in r²SCAN, but in the hybrids only at saddles with a narrow gap. \"HSE06, relaxed\" is no single point, but has each structure converged again in HSE06. At each charge DFT relaxed starting structures about the site, and for a full shell that stayed there a learned potential proposed more. The lowest form at the site was taken, which needn't be the lowest in the cell. Where hops were searched, it then settled, step by step, into any lower minimum that it reaches with its electrons kept, either over less than 0.2 eV or, if that minimum is no hop away, by a way no higher than its lowest hop. Values are for the settled form unless they say otherwise. H was searched throughout one sphere, of radius 3.5 Å about an O, so its forms lie at different places. At +1 it's a hydroxyl. At −1 it was searched as H⁻ on metal, and separately as a hydroxyl beside two electrons that metals trap within 4.2 Å of the H, and a level takes the lower of those in each method unless it says otherwise. That second search mostly began by drawing two metals together as the O between them made way. It had no learned potential, hops or settling, so how fast its form arises is unknown, and charge 0 wasn't started from it. A hop moves an O or H by over 1.5 Å to another site, or changes what an H is bonded to. It keeps any trapped electrons at every minimum and saddle on its way, and in r²SCAN has a barrier back of at least 0.15 eV. Its barrier is r²SCAN's highest saddle over the start, with no zero-point energy or correction for images. Where it has several, those within 0.1 eV of that one were tested too, and some lower ones, as where its prefactor is large. Its rate adds the waiting time over any of them that lengthens the wait by a quarter or more in some method. An untested one may still be the slowest. A rate is along that one way, and counts no time in any minimum but the start. A hop's end may fall further. A single hop may be undone, so these aren't the activation energies of diffusion. Climbing-image nudged elastic bands (NEBs) ran towards the likeliest neighbouring minima. A saddle was sought at each hump, and any that converged was relaxed down both sides, until saddles, or NEBs with no hump, joined the two ends, or a few rounds had run. The lowest hops found are given, with each sort of end in turn. Rates are from harmonic transition-state theory with quantum modes and no thermal expansion, times Skodje and Truhlar's tunnelling factor for a parabolic barrier. A prefactor is one saddle's rate divided by exp(−barrier/kT), so it includes the zero-point energy, which the barrier leaves out. Every method's rate has r²SCAN's prefactor, in which any other mode within 15 cm⁻¹ of zero counts as 15. The modes are the whole cell's, at the lower cutoff. Structures and charges are r²SCAN's. In, Ga and Zn count as bonded to O within 2.65, 2.35 and 2.5 Å, and to H within 2.45, 2.2 and 2.25. A bond to O is broken or made if it passes that by 0.15 Å on both sides. Coordinates are in Å from the O, the vacant site, the H or the middle of two H.", "film's_making": "The film is modelled by 7 cubic, periodic and stoichiometric cells of 162 atoms, with no surface and no hydrogen of their own. A learned potential cooled each from a melt, at 10 K/ps from 1,900 to 700 K, at no pressure. 5 more of this film's cells were dropped for beginning to crystallise. r²SCAN relaxed the cells to zero pressure, though a cube keeps a shear stress of about 1 GPa, and aged them: it put a vacancy (neutral, and +2) or a proton at each O, or a hydride beside each metal atom, relaxed, undid that and relaxed again, and kept any form that was over 0.04 eV lower with no O–O or metal–metal bond. A wider search can still find lower ones. A sputtered or ALD film isn't made so, and its structure may differ.", "known_errors": "At 34 sites r²SCAN's search was repeated with twice the effort and another seed. Of their 50 lowest barriers, 37 stayed within 0.05 eV. The rest moved by a median of 24%, and three several-fold, mostly as the defect began in another form. At the full cutoff and with opposite finite differences, 12 hops' r²SCAN prefactors moved by 0.08 of a decade (root mean square; 20%), but the harmonic approximation itself wasn't tested. Converged again in cells eight times as large, in r²SCAN at the lower cutoff, 61 barriers moved by 0.10 eV (root mean square; 12% of their mean), and most where the defect rearranges the film widely. Nine more had saddles whose filled level lay over r²SCAN's conduction edge or within 0.3 eV of it, and at least four of those ionised. Even with their electrons kept at the defect, the nine fell by 25% on average (17% in HSE06 at those structures), and two by over 75%. At the same structures, 31 r²SCAN barriers differed in VASP by 0.05 eV (root mean square; 6%). Against the RPA at the same structures, 36 barriers of defects with H were on average 12% lower in r²SCAN, and 7 to 8% in HSE06 and DD-PBE0, while HISS's scattered by 12%. For 24 of bare vacancies, the root mean square difference was 5% in HSE06 and DD-PBE0, 10% in r²SCAN and 14% in HISS. ", "lab_check": "We found no measurement of single hops in a film, or of H⁻'s, so only H⁺'s long-range diffusion was tested. For H⁺ in crystalline In₂O₃, HSE06's diffusivity at 450 °C was 6 times the measured one, within our bar of 30 times, but its activation energy was 44% (0.21 eV) too high, which misses our bar of 25%. In amorphous InGaZnO₄, HSE06's diffusivity (a geometric mean of eight cells) was off from four measured ones by a factor of 12 (from the logarithms' root mean square), within the bar of 30, being about 12 times too low at 100 °C and 19 times too high at 400. Its activation energy was 54% (0.44 eV) over the slope through those four, which misses the bar of 25%, and the other methods' were 46 to 68% over. The search was widened after the first comparison, in which HSE06 had a factor of 14 and 61%. The four are from one study, by way of a later paper's figure, of films rich in H whose ratio we took to be 1:1:1, and don't lie on one line: deuterium's slope up to 200 °C is 0.89 eV, and H's from 300 °C is 1.29. In crystalline ZnO, where we set no bar as measured slopes disagree, HSE06's diffusivity at 300 °C was about 85 times two measured ones, which traps may lower. Models of films' anneals and transistors' drift that were built on like calculations have missed their tests against measurements.", "cell": {"atoms": "In36 Zn36 O90", "side_Å": 12.76, "film's_density_g/cm³": 6.32}, "site": "cell 4, site 161, an O that was chosen at random, apart from its cell's others", "charges": [{"charge": "+1", "start": {"hydrogen_is": "a hydroxyl", "hydrogen": [{"nearest_O_Å": 1.017, "next_O_Å": 1.5, "between_those_O_Å": 2.49, "nearest_O's_metals": "Zn at 1.96 Å (4 O), Zn at 2.03 Å (5 O), Zn at 2.07 Å (5 O)", "Bader_charge_e": 0.62}]}, "search": "15 relaxations at neighbouring places, 19 NEBs and 24 saddles, after pooling with another search in this cell", "hops": [{"hop": "the proton moves to another O", "saddles_on_the_way": 2, "H_moves_Å": [3.74], "film's_change": {"furthest_move": "Zn by 1.32 Å", "move_over_0.5_Å": "2 Zn, 4 O and 1 In", "bonds_broken": "2 In–O and 3 Zn–O", "bonds_made": "2 In–O and 3 Zn–O"}, "saddle": {"its_unstable_mode_moves_most": "H", "hydrogen": [{"nearest_O_Å": 1.184, "next_O_Å": 1.25, "between_those_O_Å": 2.38, "nearest_O's_metals": "Zn at 2.14 Å (5 O), In at 2.23 Å (5 O), In at 2.25 Å (5 O), Zn at 2.40 Å (5 O)", "Bader_charge_e": 0.59}], "atoms_within_3.5_Å_of_the_moving_H_xyz": "H 0.00 0.00 0.00; O 0.06 1.15 -0.30; O 0.44 -1.17 0.09; Zn 1.93 0.12 -0.13; Zn -2.06 0.82 0.78; In -0.75 0.45 -2.28; Zn -0.17 -1.86 1.73; O -2.39 0.10 -1.05; O -1.56 -0.50 2.07; O 1.13 -0.45 -2.43; Zn 0.64 -2.23 -1.59; In -0.69 3.24 -0.45; Zn -2.62 -1.83 -1.02; O 2.93 1.30 1.03; O -1.68 2.68 1.27", "imaginary_wavenumber_cm⁻¹": 907}, "end": {"hydrogen_is": "a hydroxyl", "hydrogen": [{"nearest_O_Å": 0.967, "next_O_Å": 2.28, "between_those_O_Å": 2.78, "nearest_O's_metals": "In at 2.22 Å (5 O), In at 2.37 Å (6 O)", "Bader_charge_e": 0.55}]}, "end_over_the_start_eV": {"r²SCAN": 0.07, "HSE06": 0.22, "DD-PBE0": 0.21, "HISS": 0.28, "HSE06, relaxed": 0.25}, "barrier_eV": {"r²SCAN": 0.79, "HSE06": 0.75, "DD-PBE0": 0.76, "HISS": 0.73, "HSE06, relaxed": 0.8}, "barrier's_range_across_methods": {"eV": 0.07, "percent_of_their_mean": 10}, "repeats": [{"method": "Exact exchange with RPA correlation in our DFT code, on r²SCAN's orbitals, with a screening cutoff of 200 eV and at the same k-point and structures. The program warns of so coarse a mesh, but in one InGaZnO₄ cell a 2×2×2 one moved a level and two barriers by under 0.01 eV (about 1% of a barrier).", "barrier_eV": 0.8}], "zero-point_change_eV": -0.1, "other_saddles_that_slow_it": [{"over_r²SCAN's_highest_eV": {"r²SCAN": -0.04, "HSE06": 0.0, "DD-PBE0": -0.01, "HISS": -0.07}, "imaginary_wavenumber_cm⁻¹": 341, "zero-point_change_eV": 0.01, "prefactor_THz": {"100 °C": 7.5, "250 °C": 9.4, "400 °C": 11.0}}], "rates": {"100 °C": {"prefactor_THz": 160.0, "log10_of_the_rate_per_second": {"r²SCAN": 2.7, "HSE06": 2.7, "DD-PBE0": 2.8, "HISS": 3.9, "HSE06, relaxed": 2.1}, "range_in_decades": 1.8, "H's_rate_over_D's": 1.6}, "250 °C": {"prefactor_THz": 57.0, "log10_of_the_rate_per_second": {"r²SCAN": 5.6, "HSE06": 5.7, "DD-PBE0": 5.7, "HISS": 6.4, "HSE06, relaxed": 5.2}, "range_in_decades": 1.2, "H's_rate_over_D's": 1.6}, "400 °C": {"prefactor_THz": 35.0, "log10_of_the_rate_per_second": {"r²SCAN": 7.2, "HSE06": 7.3, "DD-PBE0": 7.3, "HISS": 7.8, "HSE06, relaxed": 6.9}, "range_in_decades": 0.9, "H's_rate_over_D's": 1.5}}, "notes": ["Its rates, and H's over D's (in r²SCAN), count the other saddle given too, while the barrier and the prefactor beside them are those of r²SCAN's highest alone. A height over it is from single points at both saddles, as the search left them, with spin tested only at a narrow gap. Relaxed HSE06 takes HSE06's."]}, {"hop": "the proton moves to another O", "saddles_on_the_way": 2, "H_moves_Å": [2.91], "film's_change": {"furthest_move": "O by 1.26 Å", "move_over_0.5_Å": "4 O, 1 In and 3 Zn", "bonds_broken": "3 In–O and 2 Zn–O", "bonds_made": "3 In–O and 2 Zn–O"}, "saddle": {"its_unstable_mode_moves_most": "H", "hydrogen": [{"nearest_O_Å": 1.152, "next_O_Å": 1.28, "between_those_O_Å": 2.42, "nearest_O's_metals": "Zn at 1.90 Å (4 O), Zn at 1.99 Å (4 O), In at 2.28 Å (5 O)", "Bader_charge_e": 0.61}], "atoms_within_3.5_Å_of_the_moving_H_xyz": "H 0.00 0.00 0.00; O 0.81 -0.29 -0.77; O -0.96 0.02 0.85; Zn 0.86 -1.82 0.36; Zn -1.83 1.31 -0.25; Zn 2.56 0.65 -0.59; In 0.35 1.06 -2.54; O -1.69 0.67 -2.12; Zn -1.43 0.95 2.53; Zn -2.65 -1.15 1.05; O 1.66 2.31 -1.26; O 1.29 -1.90 2.23; O -1.04 3.05 0.06; Zn -2.06 -1.24 -2.25", "imaginary_wavenumber_cm⁻¹": 483}, "end": {"hydrogen_is": "a hydroxyl", "hydrogen": [{"nearest_O_Å": 0.977, "next_O_Å": 1.91, "between_those_O_Å": 2.82, "nearest_O's_metals": "Zn at 1.93 Å (4 O), Zn at 2.02 Å (4 O), Zn at 2.18 Å (4 O)", "Bader_charge_e": 0.59}]}, "end_over_the_start_eV": {"r²SCAN": 0.8, "HSE06": 0.95, "DD-PBE0": 0.95, "HISS": 1.02, "HSE06, relaxed": 0.98}, "barrier_eV": {"r²SCAN": 1.03, "HSE06": 1.19, "DD-PBE0": 1.19, "HISS": 1.32, "HSE06, relaxed": 1.21}, "barrier's_range_across_methods": {"eV": 0.29, "percent_of_their_mean": 24}, "zero-point_change_eV": -0.14, "rates": {"100 °C": {"prefactor_THz": 760.0, "log10_of_the_rate_per_second": {"r²SCAN": 0.9, "HSE06": -1.1, "DD-PBE0": -1.2, "HISS": -3.0, "HSE06, relaxed": -1.5}, "range_in_decades": 3.9, "H's_rate_over_D's": 2.6}, "250 °C": {"prefactor_THz": 310.0, "log10_of_the_rate_per_second": {"r²SCAN": 4.5, "HSE06": 3.1, "DD-PBE0": 3.0, "HISS": 1.7, "HSE06, relaxed": 2.8}, "range_in_decades": 2.8, "H's_rate_over_D's": 2.0}, "400 °C": {"prefactor_THz": 190.0, "log10_of_the_rate_per_second": {"r²SCAN": 6.6, "HSE06": 5.4, "DD-PBE0": 5.4, "HISS": 4.4, "HSE06, relaxed": 5.2}, "range_in_decades": 2.2, "H's_rate_over_D's": 1.8}}}, {"hop": "the proton moves to another O", "saddles_on_the_way": 1, "H_moves_Å": [2.12], "film's_change": {"furthest_move": "O by 1.60 Å", "move_over_0.5_Å": "4 O and 1 In", "bonds_broken": "3 In–O and 3 Zn–O", "bonds_made": "3 In–O and 2 Zn–O"}, "saddle": {"its_unstable_mode_moves_most": "H", "hydrogen": [{"nearest_O_Å": 1.167, "next_O_Å": 1.35, "between_those_O_Å": 2.51, "nearest_O's_metals": "In at 2.06 Å (5 O), In at 2.17 Å (6 O)", "Bader_charge_e": 0.6}], "atoms_within_3.5_Å_of_the_moving_H_xyz": "H 0.00 0.00 0.00; O -0.16 -1.12 -0.27; O 0.27 1.31 0.17; Zn -0.95 1.39 -1.54; In 0.03 -1.87 1.64; In 1.04 -1.30 -2.06; O 0.70 0.87 -2.52; O -2.51 0.21 -1.43; In 2.23 1.53 -1.08; O 1.45 -0.55 2.52; Zn -2.89 -0.66 0.21; O 2.78 -0.74 -0.88; O -2.06 -1.11 1.92; In 1.90 1.46 2.34; In -0.79 3.08 1.13", "imaginary_wavenumber_cm⁻¹": 834}, "end": {"hydrogen_is": "a hydroxyl", "hydrogen": [{"nearest_O_Å": 0.969, "next_O_Å": 2.31, "between_those_O_Å": 3.22, "nearest_O's_metals": "In at 2.25 Å (6 O), In at 2.37 Å (6 O), In at 2.45 Å (6 O)", "Bader_charge_e": 0.56}]}, "end_over_the_start_eV": {"r²SCAN": 0.19, "HSE06": 0.27, "DD-PBE0": 0.27, "HISS": 0.32, "HSE06, relaxed": 0.3}, "barrier_eV": {"r²SCAN": 1.1, "HSE06": 1.23, "DD-PBE0": 1.23, "HISS": 1.46, "HSE06, relaxed": 1.28}, "barrier's_range_across_methods": {"eV": 0.36, "percent_of_their_mean": 29}, "zero-point_change_eV": -0.17, "rates": {"100 °C": {"prefactor_THz": 13000.0, "log10_of_the_rate_per_second": {"r²SCAN": 1.3, "HSE06": -0.5, "DD-PBE0": -0.5, "HISS": -3.6, "HSE06, relaxed": -1.1}, "range_in_decades": 4.9, "H's_rate_over_D's": 4.0}, "250 °C": {"prefactor_THz": 3500.0, "log10_of_the_rate_per_second": {"r²SCAN": 5.0, "HSE06": 3.7, "DD-PBE0": 3.7, "HISS": 1.5, "HSE06, relaxed": 3.3}, "range_in_decades": 3.5, "H's_rate_over_D's": 2.6}, "400 °C": {"prefactor_THz": 1900.0, "log10_of_the_rate_per_second": {"r²SCAN": 7.1, "HSE06": 6.1, "DD-PBE0": 6.1, "HISS": 4.4, "HSE06, relaxed": 5.7}, "range_in_decades": 2.7, "H's_rate_over_D's": 2.1}}, "notes": ["Its prefactor is unusually large, as the modes are much softer at the saddle. The harmonic rate may be too high."]}, {"hop": "the proton moves to another O", "saddles_on_the_way": 3, "H_moves_Å": [3.25], "film's_change": {"furthest_move": "O by 1.30 Å", "move_over_0.5_Å": "4 O, 1 In and 2 Zn", "bonds_broken": "3 In–O and 4 Zn–O", "bonds_made": "3 In–O and 2 Zn–O"}, "saddle": {"its_unstable_mode_moves_most": "H", "hydrogen": [{"nearest_O_Å": 1.156, "next_O_Å": 1.27, "between_those_O_Å": 2.4, "nearest_O's_metals": "Zn at 1.96 Å (4 O), Zn at 1.97 Å (4 O), In at 2.35 Å (5 O)", "Bader_charge_e": 0.61}], "atoms_within_3.5_Å_of_the_moving_H_xyz": "H 0.00 0.00 0.00; O 0.73 0.76 0.48; O -0.76 -0.62 -0.80; Zn 1.88 0.16 -1.00; Zn -2.06 0.69 -0.24; Zn 0.54 0.49 2.42; Zn -0.60 -0.04 -2.78; In 0.42 2.76 -0.71; O 0.21 -1.64 2.40; O -1.58 2.56 -0.13; In 1.99 -2.07 1.22; In -1.04 -2.75 -1.20; O 0.55 -3.16 0.23; O 1.36 -0.36 -2.94; O 2.17 1.99 -1.58; O 3.08 -1.27 -0.68; O -3.18 0.32 1.33", "imaginary_wavenumber_cm⁻¹": 514}, "end": {"hydrogen_is": "a hydroxyl", "hydrogen": [{"nearest_O_Å": 0.987, "next_O_Å": 1.92, "between_those_O_Å": 2.9, "nearest_O's_metals": "Zn at 1.96 Å (4 O), Zn at 2.30 Å (5 O), In at 2.31 Å (6 O)", "Bader_charge_e": 0.6}]}, "end_over_the_start_eV": {"r²SCAN": 0.44, "HSE06": 0.59, "DD-PBE0": 0.58, "HISS": 0.67, "HSE06, relaxed": 0.64}, "barrier_eV": {"r²SCAN": 1.22, "HSE06": 1.32, "DD-PBE0": 1.32, "HISS": 1.39, "HSE06, relaxed": 1.35}, "barrier's_range_across_methods": {"eV": 0.17, "percent_of_their_mean": 13}, "zero-point_change_eV": -0.12, "other_saddles_that_slow_it": [{"over_r²SCAN's_highest_eV": {"r²SCAN": -0.08, "HSE06": -0.1, "DD-PBE0": -0.11, "HISS": -0.14}, "imaginary_wavenumber_cm⁻¹": 142, "zero-point_change_eV": -0.04, "prefactor_THz": {"100 °C": 340.0, "250 °C": 350.0, "400 °C": 370.0}}], "rates": {"100 °C": {"prefactor_THz": 2300.0, "log10_of_the_rate_per_second": {"r²SCAN": -1.3, "HSE06": -2.6, "DD-PBE0": -2.6, "HISS": -3.4, "HSE06, relaxed": -3.0}, "range_in_decades": 2.1, "H's_rate_over_D's": 2.2}, "250 °C": {"prefactor_THz": 1100.0, "log10_of_the_rate_per_second": {"r²SCAN": 3.1, "HSE06": 2.2, "DD-PBE0": 2.2, "HISS": 1.6, "HSE06, relaxed": 1.9}, "range_in_decades": 1.5, "H's_rate_over_D's": 1.7}, "400 °C": {"prefactor_THz": 720.0, "log10_of_the_rate_per_second": {"r²SCAN": 5.5, "HSE06": 4.9, "DD-PBE0": 4.8, "HISS": 4.4, "HSE06, relaxed": 4.6}, "range_in_decades": 1.1, "H's_rate_over_D's": 1.5}}, "notes": ["Its rates, and H's over D's (in r²SCAN), count the other saddle given too, while the barrier and the prefactor beside them are those of r²SCAN's highest alone. A height over it is from single points at both saddles, as the search left them, with spin tested only at a narrow gap. Relaxed HSE06 takes HSE06's."]}]}, {"charge": "−1", "start": {"hydrogen_is": "H on metal", "hydrogen": [{"nearest_O_Å": 2.474, "its_metals": "In at 1.80 Å (4 O)", "Bader_charge_e": -0.42}]}, "search": "22 relaxations at neighbouring places, 15 NEBs and 17 saddles", "ionising": "It can give electrons to the conduction band, as it becomes a hydroxyl. In r²SCAN the lowest such way found has its top 0.82 eV over the start. That is only an upper bound, and has no rate, since the band lies well over its true edge at this k-point. That way is lower than any hop that was found at this charge, so in r²SCAN it would probably ionise first.", "hops": [{"hop": "H moves among the metals", "saddles_on_the_way": 1, "H_moves_Å": [4.0], "film's_change": {"furthest_move": "O by 1.66 Å", "move_over_0.5_Å": "1 O, 2 Zn and 1 In", "bonds_broken": "2 In–O and 2 Zn–O", "bonds_made": "2 In–O and 1 Zn–O"}, "saddle": {"its_unstable_mode_moves_most": "H", "hydrogen": [{"nearest_O_Å": 2.427, "its_metals": "In at 2.08 Å (5 O), Zn at 2.21 Å (4 O)", "Bader_charge_e": -0.45}], "atoms_within_3.5_Å_of_the_moving_H_xyz": "H 0.00 0.00 0.00; In 0.55 1.72 1.03; Zn -1.79 -1.01 -0.82; O 0.89 1.94 -1.16; Zn 0.76 -2.36 0.04; O -0.93 0.59 2.26; O -1.14 -2.19 0.60; O 2.27 -1.16 -0.33; O -2.65 0.68 -0.71; In 2.36 0.52 -1.60; Zn -1.47 -1.27 2.27; In -1.39 2.15 -1.61; O -1.27 2.74 0.40; Zn 2.62 -0.71 1.52; O 2.60 1.24 1.51; In -2.69 1.34 1.34", "imaginary_wavenumber_cm⁻¹": 216}, "end": {"hydrogen_is": "H on metal", "hydrogen": [{"nearest_O_Å": 2.404, "its_metals": "Zn at 1.74 Å (4 O), In at 1.76 Å (5 O)", "Bader_charge_e": -0.42}]}, "end_over_the_start_eV": {"r²SCAN": -0.12, "HSE06": -0.06, "DD-PBE0": -0.06, "HISS": -0.06, "HSE06, relaxed": -0.06}, "barrier_eV": {"r²SCAN": 0.93, "HSE06": 0.99, "DD-PBE0": 0.99, "HISS": 1.15, "HSE06, relaxed": 1.0}, "barrier's_range_across_methods": {"eV": 0.22, "percent_of_their_mean": 22}, "repeats": [{"method": "Exact exchange with RPA correlation in our DFT code, on r²SCAN's orbitals, with a screening cutoff of 200 eV and at the same k-point and structures. The program warns of so coarse a mesh, but in one InGaZnO₄ cell a 2×2×2 one moved a level and two barriers by under 0.01 eV (about 1% of a barrier).", "barrier_eV": 1.01}], "zero-point_change_eV": -0.06, "rates": {"100 °C": {"prefactor_THz": 44.0, "log10_of_the_rate_per_second": {"HSE06": 0.3, "DD-PBE0": 0.3, "HISS": -1.9, "HSE06, relaxed": 0.1}, "range_in_decades": 2.2, "H's_rate_over_D's": 1.5}, "250 °C": {"prefactor_THz": 31.0, "log10_of_the_rate_per_second": {"HSE06": 4.0, "DD-PBE0": 4.0, "HISS": 2.4, "HSE06, relaxed": 3.8}, "range_in_decades": 1.6, "H's_rate_over_D's": 1.4}, "400 °C": {"prefactor_THz": 27.0, "log10_of_the_rate_per_second": {"HSE06": 6.0, "DD-PBE0": 6.0, "HISS": 4.8, "HSE06, relaxed": 5.9}, "range_in_decades": 1.2, "H's_rate_over_D's": 1.3}}, "notes": ["At the saddle, in r²SCAN, the highest filled level lies over the conduction edge or within 0.3 eV of it, so in a larger cell the band may take its electrons."]}, {"hop": "H moves among the metals", "saddles_on_the_way": 1, "H_moves_Å": [2.98], "film's_change": {"furthest_move": "O by 1.19 Å", "move_over_0.5_Å": "1 O and 2 In", "bonds_broken": "2 In–O", "bonds_made": "2 In–O"}, "saddle": {"its_unstable_mode_moves_most": "H", "hydrogen": [{"nearest_O_Å": 2.312, "its_metals": "Zn at 1.76 Å (4 O), In at 2.43 Å (5 O)", "Bader_charge_e": -0.45}], "atoms_within_3.5_Å_of_the_moving_H_xyz": "H 0.00 0.00 0.00; Zn -1.01 -0.28 1.41; O -1.16 -1.98 0.27; O 1.66 0.99 -1.31; O -0.43 1.66 1.71; In 0.54 2.37 -0.10; In 0.97 -2.34 -0.04; Zn 0.36 0.38 -2.60; Zn -1.91 -1.48 -1.48; O 2.61 -1.35 0.82; In 3.12 0.64 0.67; O 0.79 -2.50 -2.04; O -0.26 -1.11 3.13; O -1.23 -0.67 -3.09; Zn 0.88 1.34 3.09; O -3.31 -0.18 -1.06", "imaginary_wavenumber_cm⁻¹": 349}, "end": {"hydrogen_is": "H on metal", "hydrogen": [{"nearest_O_Å": 2.382, "its_metals": "Zn at 1.85 Å (4 O), In at 1.88 Å (4 O)", "Bader_charge_e": -0.45}]}, "end_over_the_start_eV": {"r²SCAN": 0.69, "HSE06": 0.66, "DD-PBE0": 0.66, "HISS": 0.71, "HSE06, relaxed": 0.66}, "barrier_eV": {"r²SCAN": 0.99, "HSE06": 1.0, "DD-PBE0": 1.01, "HISS": 1.13, "HSE06, relaxed": 1.0}, "barrier's_range_across_methods": {"eV": 0.15, "percent_of_their_mean": 14}, "zero-point_change_eV": -0.04, "rates": {"100 °C": {"prefactor_THz": 66.0, "log10_of_the_rate_per_second": {"HSE06": 0.3, "DD-PBE0": 0.2, "HISS": -1.5, "HSE06, relaxed": 0.3}, "range_in_decades": 1.8, "H's_rate_over_D's": 1.6}, "250 °C": {"prefactor_THz": 54.0, "log10_of_the_rate_per_second": {"HSE06": 4.1, "DD-PBE0": 4.0, "HISS": 2.8, "HSE06, relaxed": 4.1}, "range_in_decades": 1.3, "H's_rate_over_D's": 1.5}, "400 °C": {"prefactor_THz": 49.0, "log10_of_the_rate_per_second": {"HSE06": 6.2, "DD-PBE0": 6.1, "HISS": 5.2, "HSE06, relaxed": 6.2}, "range_in_decades": 1.0, "H's_rate_over_D's": 1.4}}, "notes": ["At the saddle, in r²SCAN, the highest filled level lies over the conduction edge or within 0.3 eV of it, so in a larger cell the band may take its electrons.", "At the end, in r²SCAN, the highest filled level lies over the conduction edge or within 0.3 eV of it, so in a larger cell the band may take its electrons."]}]}], "note_on_the_runs": "A run of rough relaxations has up to four, with the time of all and the steps of the longest.", "run_times": ["rough r²SCAN relaxations of a search, in our DFT code, 10 runs (163 atoms): 197 to 567 s each on 8 vCPUs (AMD EPYC, Intel Xeon).", "rough r²SCAN bands, with their saddles and descents, in our DFT code, 34 runs (163 atoms): 72 to 1,768 s each on 8 vCPUs (AMD EPYC).", "a rough r²SCAN saddle and its descents, in our DFT code (163 atoms): 613 s on 4 vCPUs (AMD EPYC 9755).", "r²SCAN saddle search and single point, in our DFT code, 7 runs (163 atoms): 264 to 902 s each on 8 vCPUs (AMD EPYC, AMD EPYC 9755).", "single points in HSE06, DD-PBE0, HISS, with the search for lower states, in our DFT code, 2 runs (163 atoms): 38 s each on one H100.", "HSE06 saddle search and single point, in our DFT code (163 atoms): 28 s on one H100.", "r²SCAN relaxation and single point, in our DFT code, 6 runs (163 atoms): 185 to 286 s each on 8 vCPUs (AMD EPYC, AMD EPYC 9755).", "HSE06 relaxation and single point, in our DFT code (163 atoms): 23 s on one H100.", "the whole cell's rough r²SCAN force constants, by finite differences, in our DFT code, 7 runs (163 atoms): 163 to 211 s each on one H200.", "the whole cell's rough r²SCAN force constants, by finite differences, in our DFT code, 3 runs (163 atoms): 176 to 186 s each on one H100.", "single points in HSE06, DD-PBE0, HISS, with the search for lower states, in our DFT code, 10 runs (163 atoms): 46 to 106 s each on one H200.", "HSE06 saddle search and single point, in our DFT code, 5 runs (163 atoms): 28 to 44 s each on one H200.", "HSE06 relaxation and single point, in our DFT code, 5 runs (163 atoms): 20 to 30 s each on one H200.", "single point with r²SCAN, then the RPA, in our DFT code, 3 runs (163 atoms): 81 to 91 s each on one H200.", "single point with r²SCAN, then the RPA, in our DFT code (163 atoms): 90 s on one H100.", "single points in r²SCAN, HSE06, DD-PBE0, HISS, with the search for lower states, in our DFT code, 4 runs (163 atoms): 44 to 62 s each on one H100."]}